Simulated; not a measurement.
{"formula": "AgCoPdO4", "space_group": "Imma", "property": "electric field gradients and quadrupole couplings", "method": {"name": "r²SCAN+U (U = 2.3 eV on Co)", "program": "dft", "known_error": "In our tests on 74 crystals, none a known magnet or with a U, 83 quadrupole couplings lay typically 10% from the measured ones, but small ones can be far off, and in four salts with nearly degenerate d orbitals Fe's Mössbauer splittings were mostly 1.6 to 3 times too large."}, "notes": ["The gradients are for atoms at rest. Vzz is the tensor's principal value of largest size. A coupling is the size of eQVzz/h, for the isotope's tabulated quadrupole moment Q (Stone, IAEA, INDC(NDS)-0833, 2021). A site's number counts its element's sites in the structure's order.", "The remaining notes are on the crystal's structure and ground state.", "r²SCAN+U puts Cu's and Ag's filled d levels too high, so such a compound's gap is typically 0.8 to 1.5 eV too narrow, and can close."], "caution": "Some of these results are doubtful; see the notes after them.", "structure": {"cell": {"a": 5.812, "b": 6.328, "c": 8.557}, "sites": [["Ag", "4e", 0, 0.25, 0.6513], ["Co", "4c", 0.25, 0.25, 0.25], ["Pd", "4a", 0, 0, 0], ["O", "8h", 0, 0.0536, 0.2347], ["O", "8i", 0.2202, 0.25, 0.0252]], "relaxed_in": "r²SCAN+U (U = 2.3 eV on Co)", "starting_structure": "a calculated one from the Alexandria database"}, "values": {"sites": {"Ag": {"Vzz_1e21_V_per_m2": -5.47, "asymmetry": 0.77}, "Co": {"Vzz_1e21_V_per_m2": 2.11, "asymmetry": 0.27, "Vzz_axis": "along c (towards a neighbouring O)", "isotope": "59Co", "quadrupole_coupling_size_MHz": 21.4, "highest_NQR_line_MHz": 4.55}, "Pd": {"Vzz_1e21_V_per_m2": null}, "O1": {"Vzz_1e21_V_per_m2": 5.43, "asymmetry": 0.3, "isotope": "17O", "quadrupole_coupling_size_MHz": 3.36, "highest_NQR_line_MHz": 0.99}, "O2": {"Vzz_1e21_V_per_m2": -5.41, "asymmetry": 0.86, "isotope": "17O", "quadrupole_coupling_size_MHz": 3.35, "highest_NQR_line_MHz": 0.906}}}, "ground_state": {"method": "r²SCAN+U", "program": "dft", "energy_above_hull_meV_per_atom": 37, "magnetic_order": "none"}, "notes_on_the_results": {"notes": ["In 10²¹ V/m², Vzz comes out as −2.75 (asymmetry 0.88) at Pd. That isn't given as a value, since it's what is left of large parts that cancel, on which our codes have disagreed.", "By Löwdin's projections, Co's d orbitals hold 7.27 electrons, and dxy + dx²−y² − (dxz + dyz)/2 − dz² is +0.04, with z along the axis of Vzz. These counts move charge from anions to cations, so they compare only between sites with like neighbours, and to about 0.03 electron. A positive imbalance makes Vzz more positive, but uneven p orbitals, which aren't counted, often outweigh it.", "Where the asymmetry is near 1, Vzz's sign and axis say little."]}, "run_times": {"this_property": ["r²SCAN+U single point with electric field gradients (14 atoms, 288 k-points): 30 s on 4 vCPUs (AMD EPYC).", "r²SCAN+U single point (14 atoms, 288 k-points): 34 s on 4 vCPUs (AMD EPYC).", "Together these used 4.3 vCPU-minutes."]}}